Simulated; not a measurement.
{"formula": "Y2Ti2O5S2", "space_group": "I4/mmm", "property": "relaxed structure and formation energy", "method": {"name": "r²SCAN", "program": "dft", "known_error": "On oxides and halides in our tests, it missed measured formation enthalpies by 0.07 eV per atom and volumes by 1% on average. Its competing phases and elements may have used any of our builds. Put on one zero, their energies agreed within 0.13 meV per atom in nine of ten, but about one magnetic run in fifty ended in another state."}, "notes": ["A learned potential took the relaxation's first steps, and DFT finished it. No distortion of lower symmetry was looked for, except any that an order of spins or orbitals brings, so the crystal may be unstable against one.", "The hull is built from a list of measured and predicted phases of these elements, in the same method. Most of those were relaxed by a learned potential and then loosely by DFT, which in a few left the potential's cell as it was.", "In our tests the cohesive energies of 22 transition metals missed by 0.4 eV per atom on average, and a compound carries its elements' errors in proportion.", "A label such as O1 counts that element's sites, in the structure's order.", "Our list of phases has no other structure of this formula, so none was compared.", "The relaxed crystal is itself among the listed phases, one from the Materials Project.", "The gap in r²SCAN is typically 20 to 30% too narrow, by our tests."], "values": {"formation_energy_eV_per_atom": -3.197, "energy_above_hull_meV_per_atom": 0, "cohesive_energy_eV_per_atom": 6.63, "band_gap_eV": 1.14, "gap_is_direct": true, "least_direct_gap_eV": 1.14, "density_g_per_cm3": 4.25, "volume_Å3_per_atom": 14.83, "magnetic_order": "none", "dimensions_of_bonding": 3, "is_polar": false, "nearest_neighbours_Å": {"Ti–O": 1.8, "Y–O": 2.43, "Y–S": 2.81}, "neighbours": {"Y": "4 O at 2.43 Å and 5 S (4 at 2.81 and 1 at 2.97 Å)", "Ti": "5 O (1 at 1.80 and 4 at 1.94 Å) and 1 S at 2.90 Å [TiO₅S octahedron, uneven bonds, angles 76 to 104°]", "O1": "2 Ti at 1.80 Å (180° apart)", "O2": "2 Ti at 1.94 Å (152° apart) and 2 Y at 2.43 Å", "S": "5 Y (4 at 2.81 and 1 at 2.97 Å) and 1 Ti at 2.90 Å"}, "shortest_distances_of_other_pairs_Å": {"Y–Ti": 3.34, "Ti–Ti": 3.6, "Y–Y": 3.77}, "lowest_mixture_of_other_formulas": [{"formula": "Y2O2S", "space_group": "P-3m1", "share_of_atoms": 0.455, "formation_energy_eV_per_atom": -3.516, "structure_is_from": "the Materials Project"}, {"formula": "TiO2", "space_group": "I4_1/amd", "share_of_atoms": 0.409, "formation_energy_eV_per_atom": -3.326, "structure_is_from": "the Materials Project"}, {"formula": "TiS2", "space_group": "P-3m1", "share_of_atoms": 0.136, "formation_energy_eV_per_atom": -1.498, "structure_is_from": "the Materials Project"}], "energy_above_that_mixture_meV_per_atom": -34}, "measured": ["Measured: band gap 1.9 eV.", "Measured: band gap 1.9 eV (Ruddlesden-Popper type layered perovskite, tetragonal, powder, UV-vis diffuse reflectance spectroscopy)."], "structure": {"cell": {"a": 3.77, "c": 22.965}, "sites": [["Y", "4e", 0, 0, 0.3339], ["Ti", "4e", 0, 0, 0.0783], ["O", "2a", 0, 0, 0], ["O", "8g", 0, 0.5, 0.0991], ["S", "4e", 0, 0, 0.2047]], "relaxed_in": "r²SCAN", "before_relaxation": {"source": "a calculated one from the Materials Project", "space_group": "I4/mmm", "cell": {"a": 3.796, "c": 23.091}, "sites": [["Y", "4e", 0, 0, 0.3333], ["Ti", "4e", 0, 0, 0.0785], ["O", "2a", 0, 0, 0], ["O", "8g", 0, 0.5, 0.0992], ["S", "4e", 0, 0, 0.2052]]}}, "notes_on_the_results": {"notes": ["Through its 4 O and 5 S, Y shares faces with 4 Y and 4 Ti, edges with 4 Y, and corners with 4 Y and 1 Ti. Through its 5 O and 1 S, Ti shares faces with 4 Y, and corners with 1 Y and 5 Ti (Ti–O–Ti 152 to 180°).", "The formation energy is relative to hcp Y (ferromagnetic in r²SCAN, unlike the real metal; the moments lower that metal by about 40 meV per Y atom), ω-Ti (lower in r²SCAN than its usual form), O₂ molecules and orthorhombic S₈.", "The TiO₂ in the mixture lies 14 meV per atom below its usual form, which is in space group P4_2/mnm (COD 9001681).", "No moments survive from a start with parallel spins.", "The band gap is direct, at Γ."]}, "run_times": {"relaxation_and_ground_state": ["The learned potential PET-MAD, first guess at the structure, which DFT may not use (11 atoms): 12 s on 4 vCPUs (AMD EPYC).", "r²SCAN single point, 2 runs (11 atoms): 8 s (256 k-points) and 9 s (72 k-points, spin-polarised) on 4 vCPUs (AMD EPYC).", "r²SCAN relaxation (11 atoms, 72 k-points, 5 steps): 12 s on 4 vCPUs (AMD EPYC).", "r²SCAN single point with band energies, 4 runs (11 atoms, 72 k-points): from 4 s (bands at 5 k-points) to 11 s (bands at 56 k-points) on 4 vCPUs (AMD EPYC), summing to 29 s.", "Together these used 4.7 vCPU-minutes."]}}